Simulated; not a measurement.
{"formula": "Ni(O2)2(SO4)2", "space_group": "P-1", "property": "altermagnetism and spin splitting", "method": {"name": "r²SCAN+rVV10", "program": "dft", "known_error": "Its classing of a given order agreed with a second analysis for all 137 antiferromagnets in our tests, so it is as sure as the calculated order and structure."}, "notes": ["These values belong to the calculated collinear order, which may well not be the real one, and another order would have others.", "The remaining notes are on the crystal's structure and ground state.", "r²SCAN+rVV10 can give a metal moments that are too large, or that the real one lacks, and can choose the wrong order."], "caution": "The crystal's structure or ground state is in some doubt; see the notes after the results.", "values": {"is_altermagnet": false, "largest_spin_moment_within_a_sphere_μB": 0.54}, "structure": {"cell": {"a": 4.406, "b": 5.669, "c": 7.889, "alpha": 92.15, "beta": 95.23, "gamma": 96.98}, "sites": [["Ni", "1a", 0, 0, 0], ["S", "2i", 0.6079, 0.2403, 0.8684], ["O", "2i", 0.3302, 0.5635, 0.2355], ["O", "2i", 0.2115, 0.7387, 0.9565], ["O", "2i", 0.2875, 0.9918, 0.1931], ["O", "2i", 0.27, 0.2098, 0.8852], ["O", "2i", 0.117, 0.7685, 0.5702], ["O", "2i", 0.1305, 0.26, 0.5097]], "relaxed_in": "r²SCAN+rVV10", "starting_structure": "a calculated one from the Alexandria database"}, "ground_state": {"method": "r²SCAN+rVV10", "program": "dft", "energy_above_hull_meV_per_atom": 80, "magnetic_order": "antiferromagnetic"}, "notes_on_the_results": {"notes": ["In the calculated order, spins are parallel out to 1.20 Å, and opposed in all of the O5–O6 pairs at 2.84 Å and in all at 2.91 Å. An element's sites are numbered as they come in the structure. The real crystal's pattern can be another.", "It isn't an altermagnet, since a translation takes one spin's atoms to the other's, which makes the two spins' bands the same at every k-point. None of the orders that were searched is one.", "The remaining notes are on the crystal's structure and ground state.", "The crystal's relaxation moved far from the starting structure.", "The crystal's O₂ or O₃ groups have unpaired electrons, which r²SCAN+rVV10 spreads into a band. The superoxides of K, Rb and Cs are really insulators (Kováčik et al., 2012, arXiv:1206.1423), and this crystal may well be one too."]}}